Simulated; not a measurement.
{"formula": "Hg4CdS5", "space_group": "P3m1", "property": "dielectric response", "method": {"name": "r²SCAN perturbation theory for the field, and r²SCAN+rVV10 finite displacements for the vibrations, at 0 K", "program": "dft", "known_error": "In our tests against measurements, in r²SCAN, electronic permittivities were typically 5% off (81 crystals)."}, "caution": "Some of these results are doubtful; see the notes after them.", "values": {"static_permittivity": null, "electronic_permittivity": null, "ionic_permittivity": null, "refractive_index": null, "principal_refractive_indices": null, "birefringence": null, "reflectance_below_the_gap": null, "electronic_polarisability_Å3_per_formula_unit": null, "static_permittivity_tensor": null, "electronic_permittivity_tensor": null, "born_charges_e": null, "infrared_active_frequencies_cm-1": null, "permittivity_that_each_adds": null, "other_optical_frequencies_cm-1": null, "highest_polar_longitudinal_frequency_cm-1": null}, "structure": {"cell": {"a": 4.165, "c": 33.946}, "sites": [["Hg", "1a", 0, 0, 0], ["Hg", "1a", 0, 0, 0.1988], ["Hg", "1a", 0, 0, 0.3979], ["Hg", "1a", 0, 0, 0.5987], ["Hg", "1a", 0, 0, 0.7994], ["Hg", "1b", "1/3", "2/3", 0.4984], ["Hg", "1b", "1/3", "2/3", 0.6991], ["Hg", "1b", "1/3", "2/3", 0.8998], ["Cd", "1b", "1/3", "2/3", 0.1], ["Cd", "1b", "1/3", "2/3", 0.2989], ["S", "1a", 0, 0, 0.1235], ["S", "1a", 0, 0, 0.3225], ["S", "1a", 0, 0, 0.5233], ["S", "1a", 0, 0, 0.724], ["S", "1a", 0, 0, 0.9247], ["S", "1b", "1/3", "2/3", 0.025], ["S", "1b", "1/3", "2/3", 0.224], ["S", "1b", "1/3", "2/3", 0.423], ["S", "1b", "1/3", "2/3", 0.6237], ["S", "1b", "1/3", "2/3", 0.8244]], "relaxed_in": "r²SCAN+rVV10", "starting_structure": "a calculated one from the Alexandria database"}, "ground_state": {"method": "r²SCAN+rVV10", "program": "dft", "energy_above_hull_meV_per_atom": 36, "magnetic_order": "none"}, "notes_on_the_results": {"notes": ["The numbers that follow are only as calculated, and are too unsure to count as results. In r²SCAN+rVV10 the gap is only 0.07 eV, under our limit of 0.1 eV, below which the response to a field may not be converged.", "Electronic permittivity ε∞, with the ions held: 11.24 in the plane of a and b and 9.06 along c, with a mean of 10.51. Well below the gap and above the vibrations, the mean gives a refractive index of 3.243, and the birefringence is 0.342, with the lower index for a field along c. The least direct gap is only 0.07 eV in r²SCAN, whose gaps are usually too narrow, so the electronic permittivity and the figures that follow from it may be too large. In our tests r²SCAN's ε∞ was 7% above measurement in GaAs, but 29% in Cu₂O, whose band edge has d states.", "Born charges in e, as means over directions, with their range over an element's sites: Hg +2.73 to +2.85, Cd +2.37 to +2.38, S −2.81 to −2.45.", "Static permittivity, with the ions free and the cell held: 19.7 in the plane of a and b and 17.2 along c, with a mean of 18.9. Of the 8.35 that the ions add to the mean permittivity, 4.16 comes from the vibration at 174 cm⁻¹ (kinetic energy 87% S and 13% Hg) and 2.56 from that at 179 cm⁻¹ (83% S). The lowest vibration that adds 0.1 or more is at 28 cm⁻¹ (56% Cd, 29% Hg and 15% S), and adds 0.34. The polar vibrations' mean frequency, weighted by what each adds and taken over inverse squares, is 111 cm⁻¹. That leaves out those under 28 cm⁻¹, which together add only 0.01.", "Optical vibrations at Γ, without the longitudinal shift, run from 12 to 294 cm⁻¹, and number 57. The lowest optical vibration's kinetic energy is 82% Hg and 13% S, and the highest one's 96% S. With the field that a long polar wave brings, the highest frequency in any direction is 294 cm⁻¹.", "The lowest frequency is too near zero to tell whether the crystal would distort, since for such a vibration a real one under 20 cm⁻¹ can't be told from an imaginary one.", "Spin–orbit coupling closes the gap in r²SCAN+rVV10, so these values, which leave it out, may be far off.", "The remaining notes are on the crystal's structure and ground state.", "In r²SCAN+rVV10, a gap as narrow as this crystal's is often half the real one, or less."]}, "run_times": {"this_property": ["r²SCAN+rVV10 finite-difference Γ-point phonons with their ground state (20 atoms, 144 k-points): 14 min on 16 vCPUs (AMD EPYC).", "r²SCAN DFPT permittivity and Born charges with their ground state (20 atoms, 144 k-points, 441-point k-mesh for the density and further k-points of its own for the field's response): 4.5 min on 16 vCPUs (AMD EPYC).", "Together these used 4.9 vCPU-hours."]}}